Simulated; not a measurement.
{"formula": "Sr4(BO3)2(O2)", "space_group": "P-1", "property": "band gap under pressure", "method": {"name": "r²SCAN, from cells of slightly less and more volume with the shape and atoms relaxed, at 0 K", "program": "dft", "known_error": "In our tests of r²SCAN on nine mostly stiff crystals without moments, the gap's dE/d ln V was on average 1.0 eV from the measured one and its dE/dP 7 meV per GPa, though a soft crystal's error per GPa can be many times that."}, "notes": ["The remaining notes are on the crystal's structure and ground state.", "The gap in r²SCAN is typically 20 to 30% too narrow, by our tests."], "caution": "Some of these results are doubtful; see the notes after them.", "structure": {"cell": {"a": 6.66, "b": 8.706, "c": 8.63, "alpha": 120.43, "beta": 88.8, "gamma": 104.02}, "sites": [["Sr", "2i", 0.1696, 0.102, 0.3814], ["Sr", "2i", 0.2138, 0.3902, 0.8776], ["Sr", "2i", 0.2615, 0.6093, 0.465], ["Sr", "2i", 0.278, 0.0181, 0.9069], ["B", "2i", 0.0032, 0.3089, 0.1385], ["B", "2i", 0.4708, 0.6382, 0.7811], ["O", "2i", -0.001, 0.2861, 0.2877], ["O", "2i", 0.0421, 0.8449, 0.0355], ["O", "2i", 0.0595, 0.484, 0.167], ["O", "2i", 0.2161, 0.0708, 0.6526], ["O", "2i", 0.1792, 0.8838, 0.4874], ["O", "2i", 0.3757, 0.465, 0.6343], ["O", "2i", 0.4897, 0.202, 0.2307], ["O", "2i", 0.4728, 0.3455, 0.0578]], "relaxed_in": "r²SCAN", "starting_structure": "a calculated one from the Alexandria database"}, "values": {"gap_slope_with_pressure_meV_per_GPa": null, "gap_slope_with_log_volume_eV": null, "least_direct_gap_slope_with_log_volume_eV": null, "hydrostatic_bulk_modulus_GPa": 57.0}, "ground_state": {"method": "r²SCAN", "program": "dft", "energy_above_hull_meV_per_atom": 53, "band_gap_eV": 3.75, "magnetic_order": "none"}, "notes_on_the_results": {"notes": ["With 2% less and more volume (steps of 0.02 in ln V), and the shape and atoms relaxed, the pressure changes by +1.16 and −1.12 GPa, which is a bulk modulus of 57.0 GPa. Each 1% of volume changes a by 0.55%, b by 0.07% and c by 0.20%, and the angles too.", "The r²SCAN gap changes by +79 meV when squeezed and by −60 meV when stretched. Those make no single slope. The squeezed side alone gives a dE/d ln V of −3.95 eV and the stretched side −2.98, and neither counts as a result.", "The least direct gap changes by +74 meV when squeezed and by −57 meV when stretched. Those make no single slope. The squeezed side alone gives a dE/d ln V of −3.70 eV and the stretched side −2.87, and neither counts as a result.", "The remaining notes are on the crystal's structure and ground state.", "The crystal's relaxation moved far from the starting structure."]}, "run_times": {"this_property": ["r²SCAN relaxation in a fixed cell, 9 runs (28 atoms, 120 k-points): from 30 s (4 steps) to 71 s (6 steps) on 16 vCPUs, summing to 7.0 min.", "r²SCAN single point with band energies, 3 runs (28 atoms, 36 k-points, bands at 53 k-points): 14 to 16 s each on 16 vCPUs, summing to 45 s.", "Together these used 2.1 vCPU-hours."]}}